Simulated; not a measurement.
{"formula": "LaRh2", "space_group": "Fd-3m", "property": "relaxed structure and ground state", "method": {"name": "rVV10", "program": "VASP 6.6.1", "in_general": "The crystal is relaxed with density functional theory in VASP, a plane-wave PAW code, using rVV10, a nonlocal van der Waals functional, with spin. DFT starts from a learned potential's guess (PET-MAD or PET-OMat) where that lies near the starting structure, and from the starting structure too where the guess goes far. A few collinear magnetic orders are tried wherever a moment survives, and the relaxation keeps the starting symmetry unless such an order lowers it. All this is at 0 K, for perfectly ordered crystals, without zero-point energy, spin–orbit coupling or a Hubbard U. VASP gives the energies, forces and stresses, and our own optimiser moves the atoms and the cell, with the stress corrected for the finite cutoff."}, "structure": {"origin_choice": 2, "cell": {"a": 7.776}, "sites": [["La", "8a", 0.125, 0.125, 0.125], ["Rh", "16d", 0.5, 0.5, 0.5]], "relaxed_in": "rVV10", "starting_structure": "a measured one from the Crystallography Open Database", "before_relaxation": {"space_group": "Fd-3m", "origin_choice": 2, "cell": {"a": 7.628}, "sites": [["La", "8a", 0.125, 0.125, 0.125], ["Rh", "16d", 0.5, 0.5, 0.5]]}}, "values": {"volume_Å3_per_atom": 19.59, "density_g_per_cm3": 9.74, "formation_energy_eV_per_atom": -0.686, "band_gap_eV": 0.0, "magnetic_order": "none"}, "measured": ["Measured at an unlisted temperature: a = 7.628 Å (Transactions of the Metallurgical Society of AIME 245, 1561, 1969; COD 1539384). The relaxed volume is 5.9% larger."], "notes_on_the_results": {"notes": ["Relaxed LaRh₂: space group Fd-3m, 6 atoms in the primitive cell, 19.59 Å³ per atom, 9.74 g/cm³", "Neighbours: La has 12 Rh at 3.22 Å and 4 La at 3.37 Å. Rh has 6 Rh at 2.75 Å and 6 La at 3.22 Å [icosahedron].", "Formation energy: −0.686 eV per atom, from double hcp La (space group P6_3/mmc) and fcc Rh (space group Fm-3m).", "Magnetism: no moments. No lower state came from starting with parallel spins.", "Band gap (rVV10): none, so it is a metal. The density of states at the Fermi level, averaged over about 0.1 eV, is 0.50 per eV per atom."]}, "run_times": {"this_calculation": ["The learned potential PET-MAD, first guess at the structure, which DFT may not use (6 atoms): 12 s on 4 vCPUs (AMD EPYC).", "VASP, rVV10 single point, 4 runs (6 atoms): from 36 s (6×6×6 k-mesh, light settings) to 71 s (6×6×6 k-mesh, spin-polarised, light settings) on 16 vCPUs (AMD EPYC), summing to 3.7 min.", "The learned potential PET-OMat, finite-difference Hessian to precondition DFT's relaxation (6 atoms): 8 s on 4 vCPUs (AMD EPYC).", "VASP, rVV10 relaxation (6 atoms, 6×6×6 k-mesh, 3 steps): 1.9 min on 16 vCPUs (AMD EPYC).", "VASP, rVV10 single point with band energies (6 atoms, 7×7×7 k-mesh, bands at 45 k-points): 1.7 min on 16 vCPUs (AMD EPYC).", "Together these used 2.0 vCPU-hours."]}}